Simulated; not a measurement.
{"formula": "Ba4PS2", "space_group": "Cmcm", "property": "relaxed structure and formation energy", "method": {"name": "r²SCAN+rVV10", "program": "dft", "known_error": "On compounds with a large volume per atom in our tests, it missed measured formation enthalpies by 0.06 eV per atom and volumes by 1.7% on average. Its competing phases and elements may have used any of our builds. Put on one zero, their energies agreed within 0.13 meV per atom in nine of ten, but about one magnetic run in fifty ended in another state."}, "notes": ["A learned potential took the relaxation's first steps, and DFT finished it. No distortion of lower symmetry was looked for, except any that an order of spins or orbitals brings, so the crystal may be unstable against one.", "A label such as Ba1 counts that element's sites, in the structure's order.", "The formation energy is relative to bcc Ba, black P (measured enthalpies usually start from red P or else from white P, which lies higher) and orthorhombic S₈.", "Our list of phases has no other structure of this formula, so none was compared.", "r²SCAN+rVV10 can choose the wrong magnetic order, or give one to a crystal that really has none."], "structure": {"cell": {"a": 4.527, "b": 14.703, "c": 15.005}, "sites": [["Ba", "4a", 0, 0, 0], ["Ba", "4c", 0, 0.4573, 0.25], ["Ba", "8f", 0, 0.2754, 0.6275], ["P", "4c", 0, 0.1155, 0.25], ["S", "8f", 0, 0.3655, 0.0585]], "relaxed_in": "r²SCAN+rVV10", "before_relaxation": {"source": "a calculated one from the Alexandria database", "space_group": "Cmcm", "cell": {"a": 4.546, "b": 14.88, "c": 15.169}, "sites": [["Ba", "4a", 0, 0, 0], ["Ba", "4c", 0, 0.4596, 0.25], ["Ba", "8f", 0, 0.2763, 0.6255], ["P", "4c", 0, 0.1143, 0.25], ["S", "8f", 0, 0.3655, 0.0604]]}}, "values": {"formation_energy_eV_per_atom": -1.789, "energy_above_hull_meV_per_atom": 76, "cohesive_energy_eV_per_atom": 4.45, "band_gap_eV": 0.09, "gap_is_direct": false, "least_direct_gap_eV": 0.18, "density_g_per_cm3": 4.29, "volume_Å3_per_atom": 35.67, "magnetic_order": "antiferromagnetic", "kind_of_order_is_decided_in_this_method": true, "net_moment_μB_per_formula_unit": 0.0, "dimensions_of_bonding": 3, "is_polar": false, "nearest_neighbours_Å": {"Ba–S": 3.09, "Ba–P": 3.25}, "neighbours": {"Ba1": "4 S at 3.13 Å and 2 P at 4.12 Å [BaS₄P₂ octahedron, uneven bonds]", "Ba2": "2 S at 3.17 Å and 2 P at 3.25 Å [BaS₂P₂, with angles of 88, 108 and 130°]", "Ba3": "3 S (1 at 3.09 and 2 at 3.24 Å) and 2 P at 3.33 Å [BaS₃P₂ square pyramid]", "P": "8 Ba (2 at 3.25, 4 at 3.33 and 2 at 4.12 Å)", "S": "6 Ba at 3.09 to 3.24 Å"}, "shortest_distances_of_other_pairs_Å": {"Ba–Ba": 3.68}, "lowest_mixture_of_other_formulas": [{"formula": "Ba4P2S", "space_group": "I-42d", "share_of_atoms": 0.5, "formation_energy_eV_per_atom": -1.633, "structure_is_from": "our own calculations"}, {"formula": "BaS", "space_group": "Fm-3m", "share_of_atoms": 0.429, "formation_energy_eV_per_atom": -2.448, "structure_is_from": "the Materials Project"}, {"formula": "Ba", "share_of_atoms": 0.071}], "energy_above_that_mixture_meV_per_atom": 76}, "notes_on_the_results": {"notes": ["The hull is built from a list of measured and predicted phases of these elements, in the same method. Most of those were relaxed by a learned potential and then loosely by DFT, which in a few left the potential's cell as it was. Unlike the crystal, the competing phases and elements weren't searched for opposed orders of spins that no one atom holds, which could lower some of them.", "Through its 2 P and 4 S, Ba1 shares edges with 12 Ba, and corners with 10 Ba (Ba–S/P–Ba 131 to 177°). Through its 2 P and 2 S, Ba2 shares edges with 6 Ba, and corners with 12 Ba (Ba–S/P–Ba 88 to 180°). Through its 2 P and 3 S, Ba3 shares edges with 9 Ba, and corners with 11 Ba (Ba–S/P–Ba 89 to 180°).", "Each spin is spread over several atoms or lies between them. The spin density's absolute value adds up to 0.86 μB per formula unit, and the moments within atomic spheres, without their signs, to 0.16. The state that counts as parallel spins has a net moment of 0.97 μB per formula unit. DFT often gives a metal weak moments that the real one lacks, so this one's may not be real.", "The band gap is indirect, from a point near k = (0.13, 1, 0.5) to the zone-boundary point k = (0, 1, 0.5). At their nearest, the two edges' k-points lie 0.19 Å⁻¹ apart. The least direct gap lies at the zone-boundary point k = (0, 1, 0.5). Here k is in the reciprocal axes of the conventional cell."]}, "run_times": {"relaxation_and_ground_state": ["The learned potential PET-MAD, first guess at the structure, which DFT may not use (14 atoms): 14 s on 4 vCPUs (AMD EPYC).", "r²SCAN+rVV10 single point (14 atoms, 24 k-points, spin-polarised): 22 s on 4 vCPUs (AMD EPYC).", "r²SCAN+rVV10 single point, 9 runs (light settings): from 6 s (14 atoms, 96 k-points) to 26 s (28 atoms, 48 k-points, spin-polarised) on 16 vCPUs (AMD EPYC), summing to 2.0 min.", "r²SCAN+rVV10 relaxation, 4 runs (14 atoms): from 15 s (192 k-points, 2 steps) to 32 s (80 k-points, spin-polarised, 7 steps) on 16 vCPUs (AMD EPYC), summing to 95 s.", "r²SCAN+rVV10 single point, 22 runs (spin-polarised): from 21 s (14 atoms, 40 k-points, light settings) to 6.7 min (14 atoms, 192 k-points) on 4 vCPUs (Intel Xeon), summing to 34 min.", "r²SCAN+rVV10 single point, 3 runs (28 atoms, 96 k-points, spin-polarised): 56 s to 2.6 min each on 16 vCPUs (Intel Xeon), summing to 6.0 min.", "r²SCAN+rVV10 single point (14 atoms, 450 k-points, spin-polarised): 23 min on 4 vCPUs (Intel Xeon).", "r²SCAN+rVV10 relaxation (14 atoms, 192 k-points, spin-polarised, 3 steps): 2.4 min on 16 vCPUs (Intel Xeon).", "r²SCAN+rVV10 single point with band energies (14 atoms, 192 k-points, bands at 119 k-points, spin-polarised): 87 s on 16 vCPUs (Intel Xeon).", "r²SCAN+rVV10 single point with band energies (14 atoms, 192 k-points, bands at 18 k-points, spin-polarised): 2.6 min on 4 vCPUs (Intel Xeon).", "Together these used 7.6 vCPU-hours."]}}